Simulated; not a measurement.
{"formula": "V4SiSe8", "space_group": "F-43m", "property": "a calculation that gave no result", "of": {"calculation": "the electrons' response", "settings": {"functional": "hse06"}}, "method": {"name": "the electrons' response in HSE06, for the crystal as relaxed in r²SCAN", "program": "dft"}, "notes": ["The remaining notes are on the crystal's structure and ground state.", "r²SCAN can give a metal moments that are too large, or that the real one lacks, and can choose the wrong order."], "caution": "The crystal's structure or ground state is in some doubt; see the notes after the results.", "structure": {"cell": {"a": 10.255}, "sites": [["V", "16e", 0.3931, 0.3931, 0.3931], ["Si", "4a", 0, 0, 0], ["Se", "16e", 0.1318, 0.1318, 0.1318], ["Se", "16e", 0.6286, 0.6286, 0.6286]], "relaxed_in": "r²SCAN", "starting_structure": "a calculated one, made by putting other elements into a structure from the Materials Project or the Crystallography Open Database and relaxing it with the learned potential PET-OMat"}, "ground_state": {"method": "r²SCAN", "program": "dft", "energy_above_hull_meV_per_atom": 40, "magnetic_order": "antiferromagnetic"}, "notes_on_the_results": {"notes": ["The electrons, or their response, did not reach self-consistency.", "The remaining notes are on the crystal's structure and ground state.", "In its magnetic order, a distortion strains the crystal by up to 1.0% and shifts atoms by up to 0.04 Å, which is averaged out in the structure that is given.", "The ground state's bands, in r²SCAN, touch or overlap only slightly, and that functional can close a real gap."]}, "run_times": {"this_calculation": ["HSE06 single point (26 atoms, 3×3×3 k-mesh, spin-polarised): 12 min on 16 vCPUs (AMD EPYC).", "HSE06 DFPT permittivity and Born charges with their ground state, stopped by an error, 2 runs (26 atoms, 3×3×3 k-mesh, spin-polarised): 99 min to 3.6 h each on 32 vCPUs.", "Together these used 170 vCPU-hours."]}}